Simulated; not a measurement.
{"formula": "Zn2GaV3O11", "space_group": "P-1", "property": "Bader charges", "method": {"name": "r²SCAN, with Bader's analysis of the density", "program": "our DFT code", "known_error": "In our tests on over 100 crystals, our DFT code's and VASP's mean charges of an element differed by 0.01 e in the median, and by about 0.3 e at most, in perchlorates, where our DFT code's match a calculation with all the electrons."}, "notes": ["Sites are numbered by element in the order of the structure's list, and are given only where an element's atoms differ by 0.05 e or more.", "A Bader charge is not an oxidation state: in a salt it's usually smaller, and in an alloy it also counts how the atoms share the space.", "Our own script averages the atoms' charges, and gives any maximum of the density on a bond between two like atoms of a non-metal or metalloid to those atoms.", "The remaining notes are on the crystal's structure and ground state.", "In our tests on thirteen oxides of pentavalent V, the gap in r²SCAN was from 13% narrower than the measured one to 30% wider, and more often wider."], "structure": {"cell": {"a": 6.455, "b": 6.799, "c": 9.845, "alpha": 97.83, "beta": 101.73, "gamma": 101.36}, "sites": [["Zn", "2i", 0.1779, 0.3785, 0.3367], ["Zn", "2i", 0.2147, 0.9953, 0.7221], ["Ga", "2i", 0.3108, 0.3241, 0.9974], ["V", "2i", 0.2447, 0.8223, 0.0252], ["V", "2i", 0.3017, 0.9256, 0.3861], ["V", "2i", 0.3248, 0.5148, 0.7125], ["O", "2i", 0.0182, 0.288, 0.0039], ["O", "2i", 0.1103, 0.0661, 0.3525], ["O", "2i", 0.1527, 0.6823, 0.7245], ["O", "2i", 0.1875, 0.6837, 0.3589], ["O", "2i", 0.255, 0.3001, 0.7864], ["O", "2i", 0.284, 0.0297, 0.9401], ["O", "2i", 0.3057, 0.432, 0.5453], ["O", "2i", 0.3469, 0.922, 0.1951], ["O", "2i", 0.3759, 0.6227, 0.9884], ["O", "2i", 0.3868, 0.9918, 0.5794], ["O", "2i", 0.3931, 0.3709, 0.2111]], "relaxed_in": "r²SCAN", "starting_structure": "a calculated one from the Materials Project"}, "values": {"mean_charges_e": {"Zn": 1.44, "Ga": 2.06, "V": 2.3, "O": -1.08}, "charges_of_unlike_sites_e": {"O1": -1.04, "O2": -1.06, "O3": -1.14, "O4": -0.91, "O5": -1.12, "O6": -1.15, "O7": -0.95, "O8": -0.99, "O9": -1.2, "O10": -1.12, "O11": -1.16}, "mean_basin_volumes_Å3": {"Zn": 9.8, "Ga": 7.0, "V": 7.2, "O": 14.2}}, "ground_state": {"method": "r²SCAN", "program": "our DFT code", "energy_above_hull_meV_per_atom": 2, "magnetic_order": "none"}, "run_times": {"this_property": ["Our DFT code, r²SCAN single point with Bader charges (34 atoms, 112 k-points): 44 s on 16 vCPUs (AMD EPYC)."]}}